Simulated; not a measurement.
{"formula": "SrAu9In2", "space_group": "R-3m", "property": "Bader charges", "method": {"name": "r²SCAN, with Bader's analysis of the density", "program": "our DFT code", "known_error": "In our tests on over 100 crystals, our DFT code's and VASP's mean charges of an element differed by 0.01 e in the median, and by about 0.3 e at most, in perchlorates, where our DFT code's match a calculation with all the electrons."}, "notes": ["A Bader charge is not an oxidation state: in a salt it's usually smaller, and in an alloy it also counts how the atoms share the space.", "Our own script averages the atoms' charges, and gives any maximum of the density on a bond between two like atoms of a non-metal or metalloid to those atoms.", "Electrons between the atoms, as in an electride, count as an atom's unless the density has a maximum there.", "The values leave out spin–orbit coupling."], "values": {"mean_charges_e": {"Sr": 1.51, "Au": -0.3, "In": 0.59}, "mean_basin_volumes_Å3": {"Sr": 18.6, "Au": 20.8, "In": 21.5}}, "structure": {"cell": {"a": 5.646, "c": 27.086}, "sites": [["Sr", "3a", 0, 0, 0], ["Au", "3b", 0, 0, 0.5], ["Au", "6c", 0, 0, 0.3335], ["Au", "18h", 0.1644, 0.8356, 0.2481], ["In", "6c", 0, 0, 0.1449]], "relaxed_in": "r²SCAN", "starting_structure": "a calculated one from the Alexandria database"}, "ground_state": {"method": "r²SCAN", "program": "our DFT code", "energy_above_hull_meV_per_atom": 65, "magnetic_order": "none"}, "run_times": {"this_property": ["Our DFT code, r²SCAN single point with Bader charges (12 atoms, 392 k-points): 65 s on 4 vCPUs (Intel Xeon)."]}}